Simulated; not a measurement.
{"formula": "SbP3O9", "space_group": "Cc", "property": "infrared spectrum", "method": {"name": "r²SCAN, from the harmonic vibrations at Γ and the Born charges", "program": "dft", "known_error": "In our tests of r²SCAN on 200 measured infrared and Raman lines of 41 crystals, half of the frequencies were within 1.6% and nine in ten within 7%, soft ones worst, but no intensity was compared with a measurement."}, "notes": ["By symmetry, the optical modes are 37A′ + 38A″, seen in both Raman and infrared spectra.", "Only a few kinds of bond are examined in naming a mode's motion, so it may also stretch others.", "The lines are at their harmonic, transverse frequencies. Stability away from Γ wasn't calculated. Intensities are areas, averaged over directions and for a mole of the formula as it's written. A relative one has the largest as 100. Brackets give the direction of the field that is absorbed. Only the main shares of the kinetic energy are given.", "The values leave out spin–orbit coupling.", "The remaining notes are on the crystal's structure and ground state.", "The gap in r²SCAN is typically 20 to 30% too narrow, by our tests."], "caution": "Some of these results are doubtful; see the notes after them.", "structure": {"cell": {"a": 13.938, "b": 6.595, "c": 10.267, "beta": 124.76}, "sites": [["Sb", "4a", 0, 0.2667, 0], ["P", "4a", 0.17, 0.1424, 0.8796], ["P", "4a", 0.2449, 0.4263, 0.736], ["P", "4a", 0.3437, 0.0611, 0.6758], ["O", "4a", 0.0614, 0.2432, 0.8481], ["O", "4a", 0.1601, 0.0357, 0.2872], ["O", "4a", 0.1215, 0.5066, 0.1158], ["O", "4a", 0.2504, 0.3171, 0.8776], ["O", "4a", 0.2647, 0.2514, 0.6465], ["O", "4a", 0.248, 0.1035, 0.0682], ["O", "4a", 0.3408, 0.5755, 0.8029], ["O", "4a", 0.402, 0.0038, 0.3461], ["O", "4a", 0.42, 0.1045, 0.6219]], "relaxed_in": "r²SCAN", "starting_structure": "a calculated one from the Alexandria database"}, "values": {"infrared_active_lines": 75, "strongest_line_cm-1": 1031, "its_intensity_km_per_mol": 1254, "total_intensity_km_per_mol": 12836, "highest_polar_longitudinal_frequency_cm-1": 1328, "lines": [{"frequency_cm-1": 44, "symmetry": "A″ (∥ b)", "relative_intensity": 0, "raman_active": true, "kinetic_energy": "O 75%, P 17%"}, {"frequency_cm-1": 50, "symmetry": "A′ (⊥ b)", "relative_intensity": 1, "raman_active": true, "kinetic_energy": "O 73%, Sb 22%"}, {"frequency_cm-1": 61, "symmetry": "A″ (∥ b)", "relative_intensity": 0, "raman_active": true, "kinetic_energy": "O 54%, Sb 26%, P 20%"}, {"frequency_cm-1": 66, "symmetry": "A′ (⊥ b)", "relative_intensity": 0, "raman_active": true, "kinetic_energy": "O 79%"}, {"frequency_cm-1": 86, "symmetry": "A′ (⊥ b)", "relative_intensity": 2, "raman_active": true, "kinetic_energy": "O 59%, P 20%, Sb 20%"}, {"frequency_cm-1": 87, "symmetry": "A″ (∥ b)", "relative_intensity": 0, "raman_active": true, "kinetic_energy": "O 72%, Sb 17%"}, {"frequency_cm-1": 109, "symmetry": "A″ (∥ b)", "relative_intensity": 0, "raman_active": true, "kinetic_energy": "O 66%, Sb 23%"}, {"frequency_cm-1": 112, "symmetry": "A′ (⊥ b)", "relative_intensity": 1, "raman_active": true, "kinetic_energy": "O 78%"}, {"frequency_cm-1": 118, "symmetry": "A″ (∥ b)", "relative_intensity": 2, "raman_active": true, "kinetic_energy": "Sb 45%, O 42%"}, {"frequency_cm-1": 124, "symmetry": "A″ (∥ b)", "relative_intensity": 0, "raman_active": true, "kinetic_energy": "O 66%, Sb 26%"}, {"frequency_cm-1": 124, "symmetry": "A′ (⊥ b)", "relative_intensity": 0, "raman_active": true, "kinetic_energy": "O 78%, P 17%"}, {"frequency_cm-1": 139, "symmetry": "A′ (⊥ b)", "relative_intensity": 11, "raman_active": true, "kinetic_energy": "O 51%, Sb 44%"}, {"frequency_cm-1": 143, "symmetry": "A″ (∥ b)", "relative_intensity": 0, "raman_active": true, "kinetic_energy": "O 58%, Sb 32%"}, {"frequency_cm-1": 145, "symmetry": "A′ (⊥ b)", "relative_intensity": 17, "raman_active": true, "kinetic_energy": "O 54%, Sb 41%"}, {"frequency_cm-1": 152, "symmetry": "A″ (∥ b)", "relative_intensity": 4, "raman_active": true, "kinetic_energy": "O 68%, P 18%"}, {"frequency_cm-1": 157, "symmetry": "A′ (⊥ b)", "relative_intensity": 19, "raman_active": true, "kinetic_energy": "O 49%, Sb 38%"}, {"frequency_cm-1": 174, "symmetry": "A′ (⊥ b)", "relative_intensity": 3, "raman_active": true, "kinetic_energy": "O 67%, Sb 18%"}, {"frequency_cm-1": 181, "symmetry": "A″ (∥ b)", "relative_intensity": 0, "raman_active": true, "kinetic_energy": "O 78%, P 17%"}, {"frequency_cm-1": 200, "symmetry": "A″ (∥ b)", "relative_intensity": 0, "raman_active": true, "kinetic_energy": "O 77%, P 16%"}, {"frequency_cm-1": 213, "symmetry": "A″ (∥ b)", "relative_intensity": 8, "raman_active": true, "kinetic_energy": "O 71%, Sb 21%"}, {"frequency_cm-1": 222, "symmetry": "A′ (⊥ b)", "relative_intensity": 0, "raman_active": true, "kinetic_energy": "O 84%"}, {"frequency_cm-1": 248, "symmetry": "A″ (∥ b)", "relative_intensity": 4, "raman_active": true, "kinetic_energy": "O 55%, Sb 25%, P 20%"}, {"frequency_cm-1": 254, "symmetry": "A′ (⊥ b)", "relative_intensity": 6, "raman_active": true, "kinetic_energy": "O 71%, P 21%"}, {"frequency_cm-1": 272, "symmetry": "A′ (⊥ b)", "relative_intensity": 10, "raman_active": true, "kinetic_energy": "O 89%"}, {"frequency_cm-1": 276, "symmetry": "A″ (∥ b)", "relative_intensity": 0, "raman_active": true, "kinetic_energy": "O 91%"}, {"frequency_cm-1": 290, "symmetry": "A″ (∥ b)", "relative_intensity": 1, "raman_active": true, "kinetic_energy": "O 88%"}, {"frequency_cm-1": 309, "symmetry": "A′ (⊥ b)", "relative_intensity": 0, "raman_active": true, "kinetic_energy": "O 87%"}, {"frequency_cm-1": 313, "symmetry": "A″ (∥ b)", "relative_intensity": 1, "raman_active": true, "kinetic_energy": "O 87%"}, {"frequency_cm-1": 333, "symmetry": "A′ (⊥ b)", "relative_intensity": 2, "raman_active": true, "kinetic_energy": "O 84%"}, {"frequency_cm-1": 342, "symmetry": "A′ (⊥ b)", "relative_intensity": 0, "raman_active": true, "kinetic_energy": "O 85%"}, {"frequency_cm-1": 349, "symmetry": "A″ (∥ b)", "relative_intensity": 4, "raman_active": true, "kinetic_energy": "O 90%"}, {"frequency_cm-1": 355, "symmetry": "A′ (⊥ b)", "relative_intensity": 5, "raman_active": true, "kinetic_energy": "O 88%"}, {"frequency_cm-1": 361, "symmetry": "A″ (∥ b)", "relative_intensity": 7, "raman_active": true, "kinetic_energy": "O 91%"}, {"frequency_cm-1": 370, "symmetry": "A′ (⊥ b)", "relative_intensity": 0, "raman_active": true, "kinetic_energy": "O 87%"}, {"frequency_cm-1": 386, "symmetry": "A″ (∥ b)", "relative_intensity": 0, "raman_active": true, "kinetic_energy": "O 87%"}, {"frequency_cm-1": 413, "symmetry": "A′ (⊥ b)", "relative_intensity": 3, "raman_active": true, "kinetic_energy": "O 88%"}, {"frequency_cm-1": 418, "symmetry": "A″ (∥ b)", "relative_intensity": 0, "raman_active": true, "kinetic_energy": "O 93%"}, {"frequency_cm-1": 431, "symmetry": "A′ (⊥ b)", "relative_intensity": 9, "raman_active": true, "kinetic_energy": "O 79%, P 20%"}, {"frequency_cm-1": 442, "symmetry": "A″ (∥ b)", "relative_intensity": 4, "raman_active": true, "kinetic_energy": "P 50%, O 49%"}, {"frequency_cm-1": 462, "symmetry": "A′ (⊥ b)", "relative_intensity": 31, "raman_active": true, "kinetic_energy": "O 67%, P 32%"}, {"frequency_cm-1": 473, "symmetry": "A″ (∥ b)", "relative_intensity": 2, "raman_active": true, "kinetic_energy": "O 80%, P 19%"}, {"frequency_cm-1": 477, "symmetry": "A′ (⊥ b)", "relative_intensity": 16, "raman_active": true, "kinetic_energy": "O 69%, P 31%"}, {"frequency_cm-1": 485, "symmetry": "A″ (∥ b)", "relative_intensity": 2, "raman_active": true, "kinetic_energy": "O 67%, P 32%"}, {"frequency_cm-1": 502, "symmetry": "A″ (∥ b)", "relative_intensity": 26, "raman_active": true, "kinetic_energy": "O 68%, P 31%"}, {"frequency_cm-1": 506, "symmetry": "A′ (⊥ b)", "relative_intensity": 13, "raman_active": true, "kinetic_energy": "O 59%, P 39%"}, {"frequency_cm-1": 530, "symmetry": "A″ (∥ b)", "relative_intensity": 2, "raman_active": true, "kinetic_energy": "O 65%, P 34%"}, {"frequency_cm-1": 535, "symmetry": "A′ (⊥ b)", "relative_intensity": 0, "raman_active": true, "kinetic_energy": "O 79%, P 21%"}, {"frequency_cm-1": 560, "symmetry": "A″ (∥ b)", "relative_intensity": 1, "raman_active": true, "kinetic_energy": "O 73%, P 27%"}, {"frequency_cm-1": 564, "symmetry": "A′ (⊥ b)", "relative_intensity": 4, "raman_active": true, "kinetic_energy": "O 69%, P 30%"}, {"frequency_cm-1": 588, "symmetry": "A′ (⊥ b)", "relative_intensity": 0, "raman_active": true, "kinetic_energy": "O 74%, P 25%"}, {"frequency_cm-1": 607, "symmetry": "A″ (∥ b)", "relative_intensity": 0, "raman_active": true, "kinetic_energy": "O 74%, P 25%"}, {"frequency_cm-1": 663, "symmetry": "A′ (⊥ b)", "relative_intensity": 1, "raman_active": true, "kinetic_energy": "O 52%, P 48%"}, {"frequency_cm-1": 678, "symmetry": "A″ (∥ b)", "relative_intensity": 6, "raman_active": true, "kinetic_energy": "P 53%, O 47%"}, {"frequency_cm-1": 726, "symmetry": "A″ (∥ b)", "relative_intensity": 9, "raman_active": true, "kinetic_energy": "O 61%, P 39%"}, {"frequency_cm-1": 753, "symmetry": "A′ (⊥ b)", "relative_intensity": 3, "raman_active": true, "kinetic_energy": "P 63%, O 37%", "motion": "stretches P–O"}, {"frequency_cm-1": 755, "symmetry": "A′ (⊥ b)", "relative_intensity": 12, "raman_active": true, "kinetic_energy": "P 58%, O 42%"}, {"frequency_cm-1": 787, "symmetry": "A″ (∥ b)", "relative_intensity": 0, "raman_active": true, "kinetic_energy": "P 74%, O 26%", "motion": "stretches P–O"}, {"frequency_cm-1": 913, "symmetry": "A′ (⊥ b)", "relative_intensity": 75, "raman_active": true, "kinetic_energy": "O 85%", "motion": "stretches P–O"}, {"frequency_cm-1": 955, "symmetry": "A″ (∥ b)", "relative_intensity": 80, "raman_active": true, "kinetic_energy": "O 77%, P 23%", "motion": "stretches P–O"}, {"frequency_cm-1": 981, "symmetry": "A″ (∥ b)", "relative_intensity": 47, "raman_active": true, "kinetic_energy": "O 80%, P 20%", "motion": "stretches P–O"}, {"frequency_cm-1": 1010, "symmetry": "A′ (⊥ b)", "relative_intensity": 93, "raman_active": true, "kinetic_energy": "O 71%, P 29%", "motion": "stretches P–O"}, {"frequency_cm-1": 1031, "symmetry": "A′ (⊥ b)", "relative_intensity": 100, "raman_active": true, "kinetic_energy": "O 69%, P 31%", "motion": "stretches P–O"}, {"frequency_cm-1": 1035, "symmetry": "A″ (∥ b)", "relative_intensity": 31, "raman_active": true, "kinetic_energy": "O 74%, P 26%", "motion": "stretches P–O"}, {"frequency_cm-1": 1078, "symmetry": "A′ (⊥ b)", "relative_intensity": 4, "raman_active": true, "kinetic_energy": "O 87%", "motion": "stretches P–O"}, {"frequency_cm-1": 1087, "symmetry": "A″ (∥ b)", "relative_intensity": 17, "raman_active": true, "kinetic_energy": "O 91%", "motion": "stretches P–O"}, {"frequency_cm-1": 1102, "symmetry": "A′ (⊥ b)", "relative_intensity": 17, "raman_active": true, "kinetic_energy": "O 90%", "motion": "stretches P–O"}, {"frequency_cm-1": 1116, "symmetry": "A″ (∥ b)", "relative_intensity": 3, "raman_active": true, "kinetic_energy": "O 74%, P 26%", "motion": "stretches P–O"}, {"frequency_cm-1": 1128, "symmetry": "A″ (∥ b)", "relative_intensity": 4, "raman_active": true, "kinetic_energy": "O 77%, P 23%", "motion": "stretches P–O"}, {"frequency_cm-1": 1146, "symmetry": "A′ (⊥ b)", "relative_intensity": 37, "raman_active": true, "kinetic_energy": "O 68%, P 32%", "motion": "stretches P–O"}, {"frequency_cm-1": 1206, "symmetry": "A′ (⊥ b)", "relative_intensity": 78, "raman_active": true, "kinetic_energy": "O 58%, P 42%", "motion": "stretches P–O"}, {"frequency_cm-1": 1217, "symmetry": "A′ (⊥ b)", "relative_intensity": 92, "raman_active": true, "kinetic_energy": "O 59%, P 41%", "motion": "stretches P–O"}, {"frequency_cm-1": 1218, "symmetry": "A″ (∥ b)", "relative_intensity": 27, "raman_active": true, "kinetic_energy": "O 58%, P 41%", "motion": "stretches P–O"}, {"frequency_cm-1": 1270, "symmetry": "A″ (∥ b)", "relative_intensity": 18, "raman_active": true, "kinetic_energy": "O 57%, P 43%", "motion": "stretches P–O"}, {"frequency_cm-1": 1280, "symmetry": "A′ (⊥ b)", "relative_intensity": 31, "raman_active": true, "kinetic_energy": "O 57%, P 43%", "motion": "stretches P–O"}, {"frequency_cm-1": 1313, "symmetry": "A″ (∥ b)", "relative_intensity": 11, "raman_active": true, "kinetic_energy": "O 58%, P 42%", "motion": "stretches P–O"}]}, "ground_state": {"method": "r²SCAN", "program": "dft", "energy_above_hull_meV_per_atom": 0, "magnetic_order": "none"}, "notes_on_the_results": {"notes": ["The second strongest line, at 1010 cm⁻¹, is 93% as strong as the strongest, so a small error could make them change places.", "The Born charges, as means over directions and each element's atoms, are 4.52 for Sb, 3.94 for P and −1.82 for O. A line's dipole needn't follow from the mean Born charges, since their principal values run from 3.11 to 4.55 for P and from −3.95 to −0.79 for O.", "The remaining notes are on the crystal's structure and ground state.", "The crystal's relaxation moved far from the starting structure."]}, "run_times": {"this_property": ["r²SCAN DFPT Γ-point phonons, permittivity and Born charges with their ground state (26 atoms, 30 k-points, further k-points of its own for the field's response): 76 s on 16 vCPUs (AMD EPYC)."]}}